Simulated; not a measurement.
{"formula": "Sr11Re4O24", "space_group": "I4_1/a", "property": "Bader charges", "method": {"name": "r²SCAN, with Bader's analysis of the density", "program": "our DFT code", "known_error": "In our tests on over 100 crystals, our DFT code's and VASP's mean charges of an element differed by 0.01 e in the median, and by about 0.3 e at most, in perchlorates, where our DFT code's match a calculation with all the electrons."}, "notes": ["Sites are numbered by element in the order of the structure's list, and are given only where an element's atoms differ by 0.05 e or more.", "A Bader charge is not an oxidation state: in a salt it's usually smaller, and in an alloy it also counts how the atoms share the space.", "Our own script averages the atoms' charges, and gives any maximum of the density on a bond between two like atoms of a non-metal or metalloid to those atoms.", "The values leave out spin–orbit coupling.", "The remaining notes are on the crystal's structure and ground state.", "The magnetic orders were compared without spin–orbit coupling, which is strong on Re, and can change which is lowest.", "r²SCAN can choose the wrong magnetic order, or give one to a crystal that really has none."], "caution": "The crystal's structure or ground state is in some doubt; see the notes after the results.", "structure": {"origin_choice": 2, "cell": {"a": 11.651, "c": 16.222}, "sites": [["Sr", "4a", 0, 0.25, 0.125], ["Sr", "8e", 0, 0.25, 0.3638], ["Sr", "16f", 0.0234, 0.0372, 0.7167], ["Sr", "16f", 0.2036, 0.0144, 0.1384], ["Re", "8c", 0, 0, 0], ["Re", "8d", 0, 0, 0.5], ["O", "16f", 0.0123, 0.4713, 0.118], ["O", "16f", 0.079, 0.4233, 0.5844], ["O", "16f", 0.0941, 0.1274, 0.4774], ["O", "16f", 0.1048, 0.4397, 0.4234], ["O", "16f", 0.1109, 0.1144, 0.9948], ["O", "16f", 0.122, 0.3856, 0.9789]], "relaxed_in": "r²SCAN", "starting_structure": "a calculated one from the Materials Project"}, "values": {"mean_charges_e": {"Sr": 1.63, "Re": 2.96, "O": -1.24}, "charges_of_unlike_sites_e": {"Re1": 2.79, "Re2": 3.14, "O1": -1.28, "O2": -1.2, "O3": -1.22, "O4": -1.21, "O5": -1.22, "O6": -1.31}, "mean_basin_volumes_Å3": {"Sr": 16.2, "Re": 8.9, "O": 14.0}}, "ground_state": {"method": "r²SCAN", "program": "our DFT code", "energy_above_hull_meV_per_atom": 0, "magnetic_order": "ferromagnetic", "kind_of_order_is_decided_in_this_method": false}, "notes_on_the_results": {"notes": ["The remaining notes are on the crystal's structure and ground state.", "The magnetic order is undecided, since the lowest states are too close to rank with confidence.", "The ground state's band edges weren't searched for again with spin–orbit coupling, so its gap with that may be too wide.", "Without a U, the gap in r²SCAN of a compound with moments on an open d shell can be several times too narrow."]}, "run_times": {"this_property": ["Our DFT code, r²SCAN single point with Bader charges (78 atoms, 108 k-points, spin-polarised): 8.5 min on 16 vCPUs (AMD EPYC)."]}}